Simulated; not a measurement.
{"formula": "NbIrSi", "space_group": "Pnma", "property": "surface energy and work function", "of": {"face": "(1 0 0)", "termination": "Nb, with Ir at 0.78 Å beneath it as cut"}, "method": {"name": "r²SCAN on a slab", "program": "dft", "known_error": "In our r²SCAN tests, work functions were 0.2 eV too low on average and up to 0.7 (37 faces of 16 crystals), and five elements' mean surface energies within 21% of measurement; compounds' are untested."}, "notes": ["The surface stress is rough: in our test on one face of a metal, it went from 0.8 to 1.9 N/m with the mesh and the thickness.", "The cut breaks 21.7 Nb–Ir (2.91 to 2.98 Å), 14.5 Nb–Nb (3.15 to 3.41 Å), 14.5 Nb–Si (2.70 Å), 7.2 Ir–Ir (2.82 Å) and 7.2 Ir–Si (2.45 Å) bonds per nm², for the two new faces together.", "The slab is bare and stoichiometric. A learned potential (PET-OMat) chose its cut and starting positions, from which r²SCAN relaxed it. A reconstruction may have been missed, and no other thickness was tried.", "The values leave out spin–orbit coupling."], "structure": {"cell": {"a": 6.437, "b": 3.788, "c": 7.283}, "sites": [["Nb", "4c", 0.0237, 0.25, 0.1719], ["Ir", "4c", 0.1453, 0.25, 0.564], ["Si", "4c", 0.2703, 0.25, 0.8757]], "relaxed_in": "r²SCAN", "starting_structure": "a measured one from the Crystallography Open Database", "slab": {"atoms": 24, "thickness_A": 12.9, "surface_cell": {"a": 3.79, "b": 7.28, "gamma": 90.0}}}, "values": {"surface_energy_J_per_m2": 3.21, "work_function_eV": 3.28, "tensile_surface_stress_averaged_over_directions_N_per_m": -0.7, "outer_atoms_move_out_from_slab_middle_A": {"Nb": -0.28}}, "ground_state": {"method": "r²SCAN", "program": "dft", "energy_above_hull_meV_per_atom": 0, "magnetic_order": "none"}, "run_times": {"this_property": ["The learned potential PET-OMat, first guess at the structure, which DFT may not use (12 atoms): 12 s on 4 vCPUs (AMD EPYC).", "The learned potential PET-OMat, screening and relaxations of candidate slabs, 3 runs (at most 112 atoms): from 41 s (1 face) to 2.1 min (13 faces) on 16 vCPUs (Intel Xeon), summing to 3.6 min.", "r²SCAN relaxation in a fixed cell, 3 runs (cell with vacuum): from 37 s (24 atoms, 50 k-points, 8 steps) to 75 s (60 atoms, 20 k-points, 6 steps) on 16 vCPUs (AMD EPYC), summing to 2.6 min.", "r²SCAN single point, 6 runs: from 14 s (12 atoms, 1,215 k-points) to 79 s (60 atoms, 48 k-points, cell with vacuum) on 16 vCPUs (AMD EPYC), summing to 3.4 min.", "Together these used 2.6 vCPU-hours.", "These runs were for 3 cuts of its faces together."]}}